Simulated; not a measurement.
{"formula": "Rh3PdGa4", "space_group": "Pmmm", "property": "electric field gradients and quadrupole couplings", "method": {"name": "r²SCAN", "program": "our DFT code", "known_error": "In our tests on 74 crystals, 83 quadrupole couplings of various elements lay typically 10% from the measured ones, and within 25% four times in five, though small ones can be far off."}, "notes": ["The gradients are for atoms at rest. Vzz is the tensor's principal value of largest size. A coupling is the size of eQVzz/h, for the isotope's tabulated quadrupole moment Q (Stone, IAEA, INDC(NDS)-0833, 2021). A site's number counts its element's sites in the structure's order.", "The gradient at Pd is what is left of large parts that cancel. In our repeats of gradients over 0.3 × 10²¹ V/m² that passed our other checks, our DFT code's and VASP's sizes differed by over a quarter at 3 of 36 sites of Pd and 12 of 55 of Pt."], "caution": "Some of these results are doubtful; see the notes after them.", "values": {"sites": {"Rh1": {"Vzz_1e21_V_per_m2": -1.05, "asymmetry": 0.08}, "Rh2": {"Vzz_1e21_V_per_m2": -1.97, "asymmetry": 0.09}, "Pd": {"Vzz_1e21_V_per_m2": 2.68, "asymmetry": 0.02, "isotope": "105Pd", "quadrupole_coupling_size_MHz": 42.8, "highest_NQR_line_MHz": 12.8}, "Ga1": {"Vzz_1e21_V_per_m2": 0.51, "asymmetry": 0.32, "Vzz_axis": "along a", "isotope": "69Ga", "quadrupole_coupling_size_MHz": 2.09, "highest_NQR_line_MHz": 1.06}, "Ga2": {"Vzz_1e21_V_per_m2": -3.76, "asymmetry": 0.42, "Vzz_axis": "along c", "isotope": "69Ga", "quadrupole_coupling_size_MHz": 15.6, "highest_NQR_line_MHz": 8.0}, "Ga3": {"Vzz_1e21_V_per_m2": -1.86, "asymmetry": 0.29, "Vzz_axis": "along b", "isotope": "69Ga", "quadrupole_coupling_size_MHz": 7.68, "highest_NQR_line_MHz": 3.89}}}, "structure": {"cell": {"a": 2.955, "b": 4.317, "c": 8.652}, "sites": [["Rh", "1a", 0, 0, 0], ["Rh", "2r", 0, 0.5, 0.2494], ["Pd", "1c", 0, 0, 0.5], ["Ga", "1f", 0.5, 0.5, 0], ["Ga", "1h", 0.5, 0.5, 0.5], ["Ga", "2s", 0.5, 0, 0.245]], "relaxed_in": "r²SCAN", "starting_structure": "a calculated one from the Alexandria database"}, "ground_state": {"method": "r²SCAN", "program": "our DFT code", "energy_above_hull_meV_per_atom": 51, "magnetic_order": "none"}, "notes_on_the_results": {"notes": ["By Löwdin's projections, Ga1's p orbital along the axis of Vzz holds 0.71 electrons, and the two across it 0.72 each on average; Ga2's p orbital along the axis of Vzz holds 0.77 electrons, and the two across it 0.71 each on average; Ga3's p orbital along the axis of Vzz holds 0.74 electrons, and the two across it 0.71 each on average. These counts move charge from anions to cations, so they compare only between sites with like neighbours, and to about 0.03 electron. In our tests an imbalance of under 0.2 electron followed the gradient poorly.", "At Rh1, Rh2 and Pd, a coarser mesh of k-points may change the gradient by up to a quarter, or by 0.04 × 10²¹ V/m² where it is small."]}, "run_times": {"this_property": ["Our DFT code, r²SCAN single point with electric field gradients, 2 runs (8 atoms): 16 s (1,728 k-points) and 23 s (3,528 k-points) on 16 vCPUs (AMD EPYC).", "Our DFT code, r²SCAN single point (8 atoms, 768 k-points): 33 s on 4 vCPUs (AMD EPYC).", "Together these used 13 vCPU-minutes."]}}